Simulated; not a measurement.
{"formula": "YCuO2", "space_group": "R-3m", "property": "shifts of the vibrations at Γ with pressure", "method": {"name": "harmonic modes at Γ, from force constants by perturbation theory in r²SCAN, in cells with 2% less and more volume, with the shape and atoms relaxed", "program": "The DFT code, with our own scripts for the modes and their slopes", "known_error": "In our tests on 14 insulators without moments, half of 62 measured slopes, all under 10 cm⁻¹ per GPa, were met within 0.4, and nine in ten within 1.1."}, "notes": ["A Grüneisen parameter is −d ln ν/d ln V, and a slope is that times the frequency over the bulk modulus, both at zero pressure and 0 K.", "In our tests, two codes' Grüneisen parameters differed by up to 0.15 for lines above 170 cm⁻¹, and mostly by up to 0.4 for those from 90 to 150, and none under 90 was compared. For a line near 90 cm⁻¹ that pressure softens fast, they were −5.9 and −4.4.", "Polar modes are taken at their transverse frequencies.", "The remaining notes are on the crystal's structure and ground state.", "r²SCAN binds monovalent Cu in oxides too weakly against divalent Cu and the metal, by about 0.1 eV for each Cu atom in our test against measurement. So it makes Cu₂O unstable against CuO and Cu, though the real one is stable.", "r²SCAN puts Cu's and Ag's filled d levels too high, so such a compound's gap is typically 0.8 to 1.5 eV too narrow, and can close."], "structure": {"cell": {"a": 3.533, "c": 17}, "sites": [["Y", "3a", 0, 0, 0], ["Cu", "3b", 0, 0, 0.5], ["O", "6c", 0, 0, 0.3936]], "relaxed_in": "r²SCAN", "starting_structure": "a calculated one from the Materials Project"}, "values": {"highest_mode_slope_cm-1_per_GPa": 6.1, "highest_mode_gruneisen_parameter": 1.12, "least_gruneisen_parameter_of_modes_from_50_cm-1": 0.0, "modes": [{"frequency_cm-1": 127, "symmetry": "Eu", "allowed_in": "infrared", "gruneisen_parameter": 0.0, "slope_cm-1_per_GPa": 0.0, "kinetic_energy_and_motion": "Cu 63%, Y 35%"}, {"frequency_cm-1": 250, "symmetry": "A2u", "allowed_in": "infrared", "gruneisen_parameter": 1.08, "slope_cm-1_per_GPa": 2.2, "kinetic_energy_and_motion": "Y 51%, Cu 39%"}, {"frequency_cm-1": 328, "symmetry": "Eu", "allowed_in": "infrared", "gruneisen_parameter": 1.89, "slope_cm-1_per_GPa": 5.0, "kinetic_energy_and_motion": "O 81%, Y 17%; bends CuO₂ groups"}, {"frequency_cm-1": 372, "symmetry": "Eg", "allowed_in": "Raman", "gruneisen_parameter": 1.45, "slope_cm-1_per_GPa": 4.3, "kinetic_energy_and_motion": "O 100%; turns CuO₂ groups"}, {"frequency_cm-1": 621, "symmetry": "A2u", "allowed_in": "infrared", "gruneisen_parameter": 1.4, "slope_cm-1_per_GPa": 7.0, "kinetic_energy_and_motion": "O 73%, Cu 26%; stretches Cu–O antisymmetrically"}, {"frequency_cm-1": 679, "symmetry": "A1g", "allowed_in": "Raman", "gruneisen_parameter": 1.12, "slope_cm-1_per_GPa": 6.1, "kinetic_energy_and_motion": "O 100%; stretches Cu–O symmetrically"}], "bulk_modulus_GPa": 124, "percent_change_of_axes_for_1_percent_of_volume": {"a": 0.42, "c": 0.16}}, "ground_state": {"method": "r²SCAN", "program": "dft", "energy_above_hull_meV_per_atom": 21, "magnetic_order": "none"}, "notes_on_the_results": {"notes": ["A separate calculation of its harmonic spectrum, by frozen waves, found no imaginary mode at its own wavevectors."]}, "run_times": {"this_property": ["r²SCAN relaxation in a fixed cell, 5 runs (4 atoms, 784 k-points): from 7 s (1 step) to 12 s (3 steps) on 4 vCPUs (AMD EPYC), summing to 43 s.", "r²SCAN DFPT Γ-point phonons with their ground state, 3 runs (4 atoms, 256 k-points): 15 to 16 s each on 4 vCPUs (AMD EPYC), summing to 47 s.", "Together these used 6.0 vCPU-minutes."]}}